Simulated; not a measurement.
{"formula": "C15H9BrCl2O", "space_group": "P-1", "property": "Bader charges", "method": {"name": "r²SCAN+rVV10, with Bader's analysis of the density", "program": "our DFT code", "known_error": "In our tests on over 100 crystals, our DFT code's and VASP's mean charges of an element differed by 0.01 e in the median, and by about 0.3 e at most, in perchlorates, where our DFT code's match a calculation with all the electrons."}, "notes": ["Sites are numbered by element in the order of the structure's list, and are given only where an element's atoms differ by 0.05 e or more.", "A Bader charge is not an oxidation state: in a salt it's usually smaller, and in an alloy it also counts how the atoms share the space.", "Our own script averages the atoms' charges, and gives any maximum of the density on a bond between two like atoms of a non-metal or metalloid to those atoms.", "The remaining notes are on the crystal's structure and ground state.", "In a crystal of molecules, the gap in r²SCAN+rVV10 was typically 35 to 45% narrower than by G₀W₀ in our tests."], "values": {"mean_charges_e": {"C": 0.06, "H": 0.09, "O": -1.19, "Br": -0.06, "Cl": -0.21}, "charges_of_unlike_sites_e": {"C1": 1.0, "C2": 0.09, "C3": -0.03, "C4": 0.01, "C5": -0.05, "C6": -0.05, "C7": 0.08, "C8": -0.04, "C9": -0.02, "C10": 0.0, "C11": 0.02, "C12": 0.03, "C13": 0.0, "C14": -0.11, "C15": -0.03}, "mean_basin_volumes_Å3": {"C": 10.3, "H": 6.0, "O": 18.6, "Br": 34.5, "Cl": 27.7}}, "structure": {"cell": {"a": 5.835, "b": 7.466, "c": 14.687, "alpha": 82.67, "beta": 88.97, "gamma": 88.17}, "sites": [["C", "2i", 0.0131, 0.2953, 0.46], ["C", "2i", 0.0427, 0.4863, 0.2112], ["C", "2i", 0.0597, 0.6098, 0.6307], ["C", "2i", 0.0992, 0.3977, 0.2968], ["C", "2i", 0.1134, 0.8387, 0.3883], ["C", "2i", 0.1668, 0.7769, 0.4758], ["C", "2i", 0.1719, 0.4258, 0.802], ["C", "2i", 0.1921, 0.9415, 0.2259], ["C", "2i", 0.276, 0.5257, 0.6448], ["C", "2i", 0.265, 0.9221, 0.3174], ["C", "2i", 0.33, 0.4317, 0.7297], ["C", "2i", 0.3292, 0.0186, 0.1546], ["C", "2i", 0.3824, 0.9327, 0.735], ["C", "2i", 0.4586, 0.919, 0.825], ["C", "2i", 0.4807, 0.9866, 0.3357], ["H", "2i", 0.0626, 0.1778, 0.6318], ["H", "2i", 0.0254, 0.8938, 0.2106], ["H", "2i", 0.2663, 0.3317, 0.3077], ["H", "2i", 0.2183, 0.8794, 0.7207], ["H", "2i", 0.2714, 0.0304, 0.0844], ["H", "2i", 0.341, 0.7788, 0.5002], ["H", "2i", 0.4017, 0.529, 0.5894], ["H", "2i", 0.4943, 0.3619, 0.741], ["H", "2i", 0.4586, 0.0254, 0.5944], ["O", "2i", 0.2186, 0.2776, 0.4781], ["Br", "2i", 0.2723, 0.8095, 0.9219], ["Cl", "2i", 0.2393, 0.3084, 0.9068], ["Cl", "2i", 0.2368, 0.4893, 0.1217]], "relaxed_in": "r²SCAN+rVV10", "starting_structure": "a measured one from the Crystallography Open Database"}, "ground_state": {"method": "r²SCAN+rVV10", "program": "our DFT code", "energy_above_hull_meV_per_atom": 230, "magnetic_order": "none"}, "notes_on_the_results": {"notes": ["The remaining notes are on the crystal's structure and ground state.", "Its volume ends 6% smaller than in the measured structure from which it began. The calculation leaves out thermal and zero-point expansion."]}, "run_times": {"this_property": ["Our DFT code, r²SCAN+rVV10 single point with Bader charges (56 atoms, 70 k-points): 34 s on 16 vCPUs (Intel Xeon)."]}}